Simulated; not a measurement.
{"formula": "Tl5Se2I", "space_group": "I4/mcm", "property": "electric field gradients and quadrupole couplings", "method": {"name": "r²SCAN+rVV10", "program": "dft", "known_error": "In our tests on 74 crystals, 83 quadrupole couplings of various elements lay typically 10% from the measured ones, and within 25% four times in five, though small ones can be far off."}, "notes": ["The gradients are for atoms at rest. Vzz is the tensor's principal value of largest size. A coupling is the size of eQVzz/h, for the isotope's tabulated quadrupole moment Q (Stone, IAEA, INDC(NDS)-0833, 2021). A site's number counts its element's sites in the structure's order.", "Spin–orbit coupling is left out, which can move the gradients at and beside Tl and I. In our tests it moved some heavy elements' by next to nothing, and Bi's in Bi₂Se₃ by over half.", "We haven't compared a gradient at Tl1 and Tl2 with measurement, so the known error doesn't cover it.", "The remaining notes are on the crystal's structure and ground state.", "Without spin–orbit coupling, a narrow gap in r²SCAN+rVV10 of a compound of Sb, Te, Hg or Tl can be too wide as well as too narrow.", "With spin–orbit coupling a gap in r²SCAN+rVV10 is usually too narrow, so it needn't be nearer the real one than the gap without."], "structure": {"cell": {"a": 8.671, "c": 13.521}, "sites": [["Tl", "4c", 0, 0, 0], ["Tl", "16l", 0.1436, 0.6436, 0.1399], ["Se", "8h", 0.3385, 0.8385, 0], ["I", "4a", 0, 0, 0.25]], "relaxed_in": "r²SCAN+rVV10", "starting_structure": "a calculated one from the Materials Project"}, "values": {"sites": {"Tl1": {"Vzz_1e21_V_per_m2": 9.87, "asymmetry": 0.0}, "Tl2": {"Vzz_1e21_V_per_m2": -12.2, "asymmetry": 0.56}, "Se": {"Vzz_1e21_V_per_m2": 4.14, "asymmetry": 0.05}, "I": {"Vzz_1e21_V_per_m2": 6.27, "asymmetry": 0.0, "Vzz_axis": "along c (towards a neighbouring Tl)", "isotope": "127I", "quadrupole_coupling_size_MHz": 104, "highest_NQR_line_MHz": 31.3}}}, "ground_state": {"method": "r²SCAN+rVV10", "program": "dft", "energy_above_hull_meV_per_atom": 0, "magnetic_order": "none"}, "notes_on_the_results": {"notes": ["By Löwdin's projections, I's p orbital along the axis of Vzz holds 1.67 electrons, and the two across it 1.73 each on average. These counts move charge from anions to cations, so they compare only between sites with like neighbours, and to about 0.03 electron. In our tests an imbalance of under 0.2 electron followed the gradient poorly."]}, "run_times": {"this_property": ["r²SCAN+rVV10 single point with electric field gradients (16 atoms, 75 k-points): 30 s on 4 vCPUs (AMD EPYC).", "r²SCAN+rVV10 single point (16 atoms, 75 k-points): 35 s on 4 vCPUs (AMD EPYC).", "Together these used 4.3 vCPU-minutes."]}}